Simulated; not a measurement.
{"formula": "NaCl", "space_group": "Fm-3m", "property": "the elastic constants, and the bulk, shear and Young's moduli", "method": {"name": "small strains, starting from the crystal as relaxed in RPBE", "program": "our DFT code", "run_in": "RPBE", "as_run": ["Our DFT code strained the relaxed crystal, in RPBE."], "in_general": "The cell is strained slightly along each independent direction, its atoms are relaxed, and the elastic constants are read from the stresses, in the ground state's own method and magnetic order. The moduli are Hill's means for a dense polycrystal at 0 K. They say how a perfect crystal gives at first, and nothing of when it yields or breaks. Our DFT code, VASP or ABINIT gives the forces and stresses, and our own scripts fit the constants to them. Outside our DFT code they also relax the atoms, and they correct VASP's stress for its cutoff."}, "notes": ["Our DFT code strained the relaxed crystal, in RPBE."], "structure": {"cell": {"a": 5.841}, "sites": [["Na", "4a", 0, 0, 0], ["Cl", "4b", 0.5, 0.5, 0.5]], "relaxed_in": "RPBE", "starting_structure": "a measured one from the Crystallography Open Database"}, "values": {"bulk_modulus_in_GPa": 20, "shear_modulus_in_GPa": 12, "Young's_modulus_in_GPa": 31}, "notes_on_the_results": {"notes": ["Elastic constants in GPa (atoms relaxed under strains of about 1%): C₁₁ = 36.8, C₁₂ = 11.3, C₄₄ = 12.1.", "A polycrystal, by Hill's mean: bulk modulus 19.8 GPa, shear modulus 12.4 GPa, Young's modulus 30.7 GPa, Poisson's ratio 0.24."]}, "run_times": {"this_calculation": ["Our DFT code, RPBE relaxation in a fixed cell for the elastic constants, 2 runs (2 atoms, 7×7×7 k-mesh, 1 step): 1 s each on 4 vCPUs (Intel Xeon)."]}}